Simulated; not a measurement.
{"formula": "Lu2MoO6", "space_group": "I4_1/acd", "property": "refractive index and optical absorption", "method": {"name": "r²SCAN by independent particles, moved to HSE06's gap, without excitons, local fields, phonons or spin–orbit coupling", "program": "dft", "known_error": "In our tests on 54 crystals with direct gaps over 1.2 eV, it missed the refractive index measured below the gap by 3% on average, while Abbe numbers were about a quarter too high, and absorption near the edge was often only half the measured."}, "notes": ["r²SCAN puts lutetium's filled 4f level too high, so it may form the valence top here or mix into it, where a real crystal's doesn't.", "The onsets share the error of HSE06's gap. In our tests on 25 oxides of early transition metals to which it gave 2 to 4 eV, HSE06 missed the measured gap, mostly an edge of absorption, by 0.4 eV on average, and was usually too wide.", "Coordinates of k are in the reciprocal axes of the conventional cell.", "The remaining notes are on the crystal's structure and ground state.", "The gap in r²SCAN is typically 20 to 30% too narrow, by our tests."], "caution": "Some of these results are doubtful; see the notes after them.", "values": {"refractive_index_at_long_wavelengths": 2.18, "electronic_permittivity": 4.74, "refractive_index_at_589_nm": 2.24, "refractive_index_at_589_nm_by_polarisation": {"across c": 2.21, "along c": 2.31}, "birefringence_at_long_wavelengths": 0.092, "birefringence_at_589_nm": 0.104, "abbe_number": 24, "onset_of_direct_absorption_at_1_per_μm_eV": 3.59, "onset_above_band_gap_eV": 0.12, "onset_of_direct_absorption_at_10_per_μm_eV": 4.44, "direct_absorption_at_589_nm_per_μm": 0, "efficiency_of_an_ideal_solar_cell_0.5_μm_thick_by_direct_absorption_percent": 0.9}, "structure": {"origin_choice": 2, "cell": {"a": 5.372, "c": 30.573}, "sites": [["Lu", "16d", 0, 0.25, 0.0361], ["Mo", "8a", 0, 0.25, 0.375], ["O", "16e", 0.2412, 0, 0.25], ["O", "32g", 0.1736, 0.0654, 0.8371]], "relaxed_in": "r²SCAN", "starting_structure": "a guess, made by putting other elements into another crystal's structure, and relaxing or resizing it with learned potentials"}, "ground_state": {"method": "r²SCAN", "program": "dft", "energy_above_hull_meV_per_atom": 23, "magnetic_order": "none"}, "notes_on_the_results": {"notes": ["Every transition is moved up by 1.07 eV, which makes the least direct gap 3.58 eV, as in HSE06. The band gap in HSE06 is 3.47 eV, and without phonons nothing is absorbed between the two.", "The transition across r²SCAN's least direct gap, at a point near k = (0, 0, 0.67), is weak: its Kane energy 2|p|²/m is 0.01 eV, as a mean over polarisations (0.02 across c and 0.00 along c). Several states lie at each end, and the Kane energy is summed over those at one end. The first transition at that point whose mean Kane energy is 1 eV or more lies 1.73 eV higher.", "The polarisations' onsets lie close together: their spread, from where one reaches 1 per μm to where all do, is 0.03 eV.", "Up to 11 eV, the mean ε₂, smoothed by 0.1 eV, has peaks of 4.0 at 5.2 eV, 4.8 at 6.5 eV, 6.1 at 9.8 eV and 5.9 at 10.4 eV.", "Spin–orbit coupling, which is left out, narrows the band gap by 0.06 eV, and may move the onsets by as much.", "The remaining notes are on the crystal's structure and ground state.", "The crystal lies 23 meV per atom above another structure of this formula, one from the Materials Project in space group C2/c."]}, "run_times": {"this_property": ["HSE06 single point with band energies (36 atoms, 25 k-points, bands at 6 k-points): 66 s on 16 vCPUs (AMD EPYC).", "r²SCAN single point with independent-particle optics (36 atoms, 49 k-points, 359 bands, k·p interpolation between the k-points): 3.7 min on 4 vCPUs (AMD EPYC).", "r²SCAN single point with independent-particle optics (36 atoms, 49 k-points, 1 k-point for the optics, 114 empty bands): 54 s on 4 vCPUs (AMD EPYC).", "Together these used 36 vCPU-minutes."]}}